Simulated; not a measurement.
{"formula": "TaW3", "space_group": "P4/mmm", "property": "vacancy", "of": {"defect": "W vacancy", "site": ["W", "2e", 0, 0.5, 0.5], "charge": 0}, "method": {"name": "r²SCAN supercell, relaxed in a fixed cell", "program": "dft", "known_error": "In 25 pure metals the vacancy's energy was 0.3 eV from the measured one on average and up to 1.1 eV off; no alloy or metallic compound was checked, and of magnetic compounds only two oxides, whose O vacancies were 0.3 and 0.9 eV too high."}, "notes": ["It is in a supercell of 48 atoms that repeats every 9.6 Å.", "In the compound the chemical potential of W is at most its element's, and wherever it is lower, the vacancy costs less by as much.", "An element's sites are numbered in the order in which the structure lists them.", "The values leave out spin–orbit coupling."], "structure": {"cell": {"a": 4.518, "c": 3.197}, "sites": [["Ta", "1a", 0, 0, 0], ["W", "1c", 0.5, 0.5, 0], ["W", "2e", 0, 0.5, 0.5]], "relaxed_in": "r²SCAN", "starting_structure": "a calculated one from the Alexandria database"}, "values": {"formation_energy_with_its_atom_put_in_its_element_eV": 3.99, "the_same_with_no_atom_moved_eV": 4.17, "element_as": "bcc W (space group Im-3m)", "change_of_net_moment_muB": 0.0}, "ground_state": {"method": "r²SCAN", "program": "dft", "energy_above_hull_meV_per_atom": 8, "magnetic_order": "none"}, "notes_on_the_results": {"notes": ["Of the sites that DFT relaxed, the cheapest is W2. The energy with no atom moved is rough, since it adds the gain by relaxing as found on the relaxation's coarser k-points.", "Relaxing moves the nearest atoms: 4 Ta by 0.07 Å inwards; 10 W by 0.01 Å inwards on average.", "The final run's finer k-points raised the vacancy's energy by 0.10 eV, which is included. A learned potential (PET-OMat) gave DFT its first guess, and found no other low minimum by pushing the atoms around this vacancy. A further site was relaxed only with that potential, which puts W1 higher, though it can misrank them."]}, "run_times": {"this_property": ["The learned potential PET-OMat, relaxations of a supercell with a vacancy (47 atoms, 2 defect positions): 59 s on 16 vCPUs (AMD EPYC).", "r²SCAN relaxation in a fixed cell, 2 runs (3×3×3 k-mesh, 4 steps): 52 s (48 atoms) and 69 s (47 atoms) on 16 vCPUs (Intel Xeon).", "r²SCAN single point, 5 runs: from 12 s (4 atoms, 2,160 k-points) to 3.6 min (47 atoms, 180 k-points) on 16 vCPUs, summing to 7.4 min.", "r²SCAN single point (4 atoms, 324 k-points): 15 s on 4 vCPUs (Intel Xeon).", "Together these used 2.8 vCPU-hours.", "Its runs, timed or not, include those on the perfect crystal, but not any shared ones behind its element's energy."]}}